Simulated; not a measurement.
{"formula": "WMoTe3Se", "space_group": "P-6m2", "property": "orbital make-up of the electronic states", "method": {"name": "r²SCAN+rVV10, with Löwdin's projections of the states", "program": "our DFT code", "known_error": "In our tests on 61 crystals, our DFT code and VASP agreed within 0.05 eV on a centre and 1 point on a share nine times in ten, but another choice of orbitals often changes a share by 10 to 60% of itself, and typically moves a centre by 0.1 eV, or by 0.3 for an early metal's d and 0.7 for a metal's p."}, "notes": ["Our DFT code projects the states on free atoms' orbitals, made orthogonal by Löwdin's method, and our own script averages over energy, so counts and shares are approximate.", "A shell's centre is the mean energy of the middle 80% of its filled states, over all its element's atoms, and its marks are the means around their 10% and 90% points. Its count includes its share of the bonds, so a formally empty shell has one too.", "Energies are from the valence-band top, and states are counted down to −17 eV. A shell may have gaps between its marks, so its centre is a mean and needn't be a level. Weight in a distant band can pull a mark far out, and the centre too.", "The shares of the highest filled and the lowest empty state are means over any states that are degenerate with them. Those within 0.3 eV can differ, since a flatter band nearby can outweigh that state.", "The rest of the states lies in shells that aren't named, such as most elements' outer s, or in no orbital, as between the atoms. Most metals' empty p shells aren't projected on, so their neighbours' counts and shares take in part of that weight.", "These states are calculated without spin–orbit coupling, which would split Se 4p, Te 5p and W 5d, and could mix or swap the make-up of the band edges.", "The remaining notes are on the crystal's structure and ground state.", "With spin–orbit coupling a gap in r²SCAN+rVV10 is usually too narrow, so it needn't be nearer the real one than the gap without."], "caution": "The crystal's structure or ground state is in some doubt; see the notes after the results.", "values": {"filled_shells": {"W 5d": {"electrons_per_atom": 5.2, "centre_eV": -2.45, "lower_mark_eV": -6.7, "upper_mark_eV": -0.5}, "Mo 4d": {"electrons_per_atom": 5.3, "centre_eV": -2.8, "lower_mark_eV": -6.7, "upper_mark_eV": -0.8}, "Te 5s": {"electrons_per_atom": 1.8, "centre_eV": -11.4, "lower_mark_eV": -12.8, "upper_mark_eV": -6.5}, "Te 5p": {"electrons_per_atom": 4.1, "centre_eV": -3.25, "lower_mark_eV": -5.7, "upper_mark_eV": -1.0}, "Se 4p": {"electrons_per_atom": 4.2, "centre_eV": -3.82, "lower_mark_eV": -5.8, "upper_mark_eV": -1.9}}, "shares_within_0.3_eV_of_the_valence_band_top_percent": {"W 5d": 53, "Te 5p": 20, "Mo 4d": 19, "Se 4p": 2, "Te 5s": 1, "the rest": 5}, "shares_within_0.3_eV_of_the_conduction_band_bottom_percent": {"Mo 4d": 84, "Se 4p": 10, "the rest": 5}, "shares_of_the_highest_filled_state_percent": {"W 5d": 68, "Te 5p": 16, "Mo 4d": 13, "the rest": 3}, "shares_of_the_lowest_empty_state_percent": {"Mo 4d": 85, "Se 4p": 9, "the rest": 7}}, "structure": {"cell": {"a": 3.478, "c": 27.853}, "sites": [["W", "2g", 0, 0, 0.2429], ["Mo", "1c", "1/3", "2/3", 0], ["Mo", "1d", "1/3", "2/3", 0.5], ["Te", "2g", 0, 0, 0.4347], ["Te", "2h", "1/3", "2/3", 0.1774], ["Te", "2h", "1/3", "2/3", 0.3083], ["Se", "2g", 0, 0, 0.0576]], "relaxed_in": "r²SCAN+rVV10", "starting_structure": "a calculated one from the Alexandria database"}, "ground_state": {"method": "r²SCAN+rVV10", "program": "our DFT code", "energy_above_hull_meV_per_atom": 51, "magnetic_order": "none"}, "notes_on_the_results": {"notes": ["The remaining notes are on the crystal's structure and ground state.", "In r²SCAN+rVV10, a gap as narrow as this crystal's is often half the real one, or less."]}, "run_times": {"this_property": ["Our DFT code, r²SCAN+rVV10 single point with density of states (12 atoms, 300 k-points, 972-point k-mesh for the density of states): 41 s on 16 vCPUs (AMD EPYC)."]}}